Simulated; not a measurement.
{"formula": "BaGa2", "space_group": "P6/mmm", "property": "surface energy and work function", "of": {"face": "(1 0 -1 1)", "termination": "Ga, with Ba at 0.51 Å beneath it as cut"}, "method": {"name": "r²SCAN on a slab", "program": "dft", "known_error": "In our r²SCAN tests, work functions were 0.2 eV too low on average and up to 0.7 (37 faces of 16 crystals), and five elements' mean surface energies within 21% of measurement; compounds' are untested."}, "notes": ["Those differ slightly, which adds to the error of any difference between the runs, and can by itself fail a check.", "The surface stress is rough: in our test on one face of a metal, it went from 0.8 to 1.9 N/m with the mesh and the thickness.", "The cut breaks 21.2 Ba–Ga (3.62 Å), 7.1 Ba–Ba (4.41 Å) and 3.5 Ga–Ga (2.55 Å) bonds per nm², for the two new faces together.", "The slab is bare and stoichiometric. A learned potential (PET-OMat) chose its cut and starting positions, from which r²SCAN relaxed it. A reconstruction may have been missed, and no other thickness was tried."], "caution": "The crystal's structure or ground state is in some doubt; see the notes after the results.", "values": {"surface_energy_J_per_m2": 0.66, "work_function_eV": 2.9, "tensile_surface_stress_averaged_over_directions_N_per_m": 0.3, "outer_atoms_move_out_from_slab_middle_A": {"Ga": -0.35}}, "structure": {"cell": {"a": 4.411, "c": 5.14}, "sites": [["Ba", "1a", 0, 0, 0], ["Ga", "2d", "1/3", "2/3", 0.5]], "relaxed_in": "r²SCAN", "starting_structure": "a calculated one from the Materials Project", "slab": {"atoms": 15, "thickness_A": 15.3, "surface_cell": {"a": 4.41, "b": 6.77, "gamma": 71.0}}}, "ground_state": {"method": "r²SCAN", "program": "dft", "energy_above_hull_meV_per_atom": 0, "magnetic_order": "none"}, "notes_on_the_results": {"notes": ["The remaining notes are on the crystal's structure and ground state.", "Learned potentials relaxed some other structures of this formula and put them higher, and DFT didn't calculate them, so one may still be lower."]}, "run_times": {"this_property": ["The learned potential PET-OMat, first guess at the structure, which DFT may not use (3 atoms): 8 s on 4 vCPUs (Intel Xeon).", "The learned potential PET-OMat, screening and relaxations of candidate slabs, 3 runs (at most 112 atoms): from 21 s (1 face) to 3.4 min (12 faces) on 16 vCPUs (AMD EPYC), summing to 4.2 min.", "r²SCAN relaxation in a fixed cell, 3 runs (cell with vacuum): from 17 s (15 atoms, 81 k-points, 4 steps) to 41 s (24 atoms, 36 k-points, 4 steps) on 16 vCPUs (AMD EPYC), summing to 85 s.", "r²SCAN relaxation in a fixed cell (9 atoms, 81 k-points, cell with vacuum, 5 steps): 26 s on 4 vCPUs (AMD EPYC).", "r²SCAN single point, 3 runs: from 17 s (6 atoms, 1,352 k-points) to 57 s (24 atoms, 78 k-points, cell with vacuum) on 16 vCPUs (AMD EPYC), summing to 1.8 min.", "r²SCAN single point, 4 runs: from 11 s (3 atoms, 13×13×13 k-mesh) to 53 s (3 atoms, 2,288 k-points) on 4 vCPUs (AMD EPYC), summing to 2.2 min.", "r²SCAN single point (18 atoms, 104 k-points, cell with vacuum): 42 s on 16 vCPUs (AMD EPYC).", "Together these used 2.3 vCPU-hours.", "These runs were for 4 cuts of its faces together."]}}